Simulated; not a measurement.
{"formula": "CaAuF4", "space_group": "I4/mcm", "property": "magnetic ground state among collinear orders", "method": {"name": "r²SCAN", "program": "dft", "known_error": "On insulators without a U in our tests, it told rightly whether a magnet has a net moment or is an antiferromagnet in 124 of 135, missed measured ordered moments by 0.4 μB on average, and gave an order to 9 of 22 that really have none. Its competing phases and elements may have used any of our builds. Put on one zero, their energies agreed within 0.13 meV per atom in nine of ten, but about one magnetic run in fifty ended in another state."}, "notes": ["The moments are spins alone, and a site's is that within a sphere whose radius is about 0.4 of its atom's shortest bond.", "The values with spin–orbit coupling rest on a further run, with no atom moved and the spins started along c. All the others leave it out.", "With spin–orbit coupling a gap in r²SCAN is usually too narrow, so it needn't be nearer the real one than the gap without."], "caution": "Some of these results are doubtful; see the notes after them.", "values": {"magnetic_order": "antiferromagnetic", "kind_of_order_is_decided_in_this_method": true, "net_moment_μB_per_formula_unit": 0.0, "site_moments_μB": {"Au": [0.59, -0.59], "F": [0.09, -0.09]}, "with_spin_orbit": {"sizes_of_spin_moments_μB": {"Au": 0.56}}, "without_it_on_the_same_k_points": {"sizes_of_spin_moments_μB": {"Au": 0.59}}, "list_of_orders": [{"order": "the ground state's order (spins opposed in all of the Au–Au pairs at 3.91 Å and none at 5.55 Å)", "energy_meV_per_magnetic_atom": -7.2}, {"order": "spins opposed in none of the Au–Au pairs at 3.91 Å and all at 5.55 Å", "energy_meV_per_magnetic_atom": -6.9}, {"order": "spins opposed in half of the Au–Au pairs at 3.91 Å and all at 5.55 Å", "energy_meV_per_magnetic_atom": -3.7}, {"order": "spins opposed in half of the Au–Au pairs at 3.91 Å and half at 5.55 Å", "energy_meV_per_magnetic_atom": -3.7}, {"order": "parallel spins", "energy_meV_per_magnetic_atom": 0}]}, "structure": {"cell": {"a": 5.525, "c": 11.099}, "sites": [["Ca", "4a", 0, 0, 0.25], ["Au", "4d", 0, 0.5, 0], ["F", "16l", 0.1859, 0.6859, 0.1388]], "relaxed_in": "r²SCAN", "starting_structure": "a calculated one from the Alexandria database"}, "ground_state": {"method": "r²SCAN", "program": "dft", "energy_above_hull_meV_per_atom": 63}, "notes_on_the_results": {"notes": ["By their coarse meshes of k-points, the list's energies can be several meV off.", "Spins are opposed in all of the Au–Au pairs at 3.91 Å and in none at 5.52 Å. The spins form alternating (100) layers, 2.8 Å apart.", "This is the lowest state found from eight collinear starts. The list's distances and energies, per Au, are from rougher runs with fewer k-points, on the structure relaxed from parallel spins. With the full k-points, and relaxed only where that promised a gain, this state lies 7.2 meV per Au below parallel spins. Relaxing this order promised next to no gain, so its structure is the one to which the parallel start relaxed. The list leaves out further states, from −3.7 up.", "Without a U, the gap in r²SCAN of a compound with moments on an open d shell can be several times too narrow."]}}